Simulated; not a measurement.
{"formula": "As2Te3", "space_group": "C2/m", "property": "relaxed structure and ground state", "method": {"name": "r²SCAN+rVV10", "program": "dft", "spin_orbit_shift_from": {"band gap": "r²SCAN+rVV10+SOC", "formation energy": "r²SCAN+rVV10+SOC"}, "in_general": "The crystal is relaxed with density functional theory in a plane-wave PAW code, using r²SCAN+rVV10, with spin. That is r²SCAN, a meta-GGA functional, with the nonlocal rVV10 term for dispersion forces. DFT starts from a learned potential's guess (PET-MAD or PET-OMat) where that lies near the starting structure, and from the starting structure too where the guess goes far. A few collinear magnetic orders are tried wherever a moment survives, and the relaxation keeps the starting symmetry unless such an order lowers it. All this is at 0 K, for perfectly ordered crystals, without zero-point energy, spin–orbit coupling or a Hubbard U."}, "values": {"volume_Å3_per_atom": 29.29, "density_g_per_cm3": 6.04, "formation_energy_eV_per_atom": -0.007, "cohesive_energy_eV_per_atom": 2.73, "band_gap_eV": 0.53, "least_direct_gap_eV": 0.64, "formation_energy_with_spin_orbit_eV_per_atom": -0.003, "band_gap_with_spin_orbit_eV": 0.39, "magnetic_order": "none"}, "structure": {"cell": {"a": 14.624, "b": 4.022, "c": 9.994, "beta": 94.77}, "sites": [["As", "4i", 0.1179, 0, 0.4386], ["As", "4i", 0.295, 0, 0.8586], ["Te", "4i", 0.1284, 0, 0.9681], ["Te", "4i", 0.2787, 0, 0.336], ["Te", "4i", 0.465, 0, 0.712]], "relaxed_in": "r²SCAN+rVV10", "starting_structure": "a measured one from the Crystallography Open Database", "before_relaxation": {"space_group": "C2/m", "cell": {"a": 14.337, "b": 4.015, "c": 9.887, "beta": 95.06}, "sites": [["As", "4i", 0.1129, 0, 0.4404], ["As", "4i", 0.299, 0, 0.8592], ["Te", "4i", 0.1253, 0, 0.9637], ["Te", "4i", 0.278, 0, 0.3406], ["Te", "4i", 0.4711, 0, 0.7116]]}}, "measured": ["Measured at 300 K: a = 14.337 Å, b = 4.015 Å, c = 9.887 Å and β = 95.06° (Morin et al., Inorganic Chemistry 54, 9936, 2015; COD 9017478). The relaxed volume is 3.3% larger. In the measured cell, the relaxed fractional coordinates put every atom within 0.09 Å of its measured place."], "notes_on_the_results": {"notes": ["Relaxed As₂Te₃: space group C2/m, 10 atoms in the primitive cell, 29.29 Å³ per atom, 6.04 g/cm³", "Neighbours: As1 has 3 Te (1 at 2.64 and 2 at 2.73 Å). As2 has 6 Te at 2.75 to 2.99 Å. Te1 has 3 As (1 at 2.75 and 2 at 2.82 Å). Te2 has 3 As (1 at 2.64 and 2 at 2.94 Å). Te3 has 3 As (2 at 2.73 and 1 at 2.99 Å).", "The strongest bonds, judged by their lengths, form chains, and the shortest contact between those is As–Te at 3.29 Å.", "DFT ends in this structure both from the starting structure and from a learned potential's guess.", "Formation energy: −0.007 eV per atom, from grey As (space group R-3m) and trigonal Te (space group P3_121).", "Magnetism: no moments survive from a start with parallel spins.", "Band gap (r²SCAN+rVV10): 0.53 eV, indirect, from a point near k = (1, 0.19, 0) to the zone-boundary point k = (1, 0, −0.5). The least direct gap is 0.64 eV, at a point near k = (0.03, 0, 0.31). Here k is in the reciprocal axes of the conventional cell.", "Band gap in r²SCAN+rVV10, with spin–orbit coupling: 0.39 eV, against 0.53 eV without it. With it the least direct gap is 0.45 eV.", "In r²SCAN+rVV10 the coupling raises the formation energy by 0.004 eV per atom, to −0.003."]}, "run_times": {"this_calculation": ["r²SCAN+rVV10 single point, 3 runs (10 atoms): from 8 s (36 k-points, spin-polarised) to 34 s (40 k-points, spin-polarised) on 4 vCPUs, summing to 59 s.", "r²SCAN+rVV10 relaxation, 2 runs (10 atoms): 13 s (120 k-points, 6 steps) and 37 s (81 k-points, 10 steps) on 16 vCPUs (AMD EPYC).", "r²SCAN+rVV10 relaxation (10 atoms, 40 k-points, 7 steps): 20 s on 4 vCPUs (Intel Xeon Gold 6455B).", "r²SCAN+rVV10 single point with band energies, 4 runs (10 atoms, 96 k-points): from 14 s (bands at 26 k-points) to 33 s (bands at 70 k-points) on 4 vCPUs, summing to 92 s.", "r²SCAN+rVV10+SOC single point with band energies, 2 runs (10 atoms, 48 k-points): 3 s (bands at 14 k-points) and 4 s (with a search for the band edges over many further k-points) on one H100 GPU.", "Together these used 25 vCPU-minutes and 7 s of an H100."]}}